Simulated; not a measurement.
{"formula": "TaNbO4", "space_group": "P2/c", "property": "electric field gradients and quadrupole couplings", "method": {"name": "r²SCAN", "program": "dft", "known_error": "In our tests on 74 crystals, 83 quadrupole couplings of various elements lay typically 10% from the measured ones, and within 25% four times in five, though small ones can be far off."}, "notes": ["The gradients are for atoms at rest. Vzz is the tensor's principal value of largest size. A coupling is the size of eQVzz/h, for the isotope's tabulated quadrupole moment Q (Stone, IAEA, INDC(NDS)-0833, 2021). A site's number counts its element's sites in the structure's order.", "Spin–orbit coupling is left out, which can move the gradients at and beside Ta. In our tests it moved some heavy elements' by next to nothing, and Bi's in Bi₂Se₃ by over half."], "caution": "Some of these results are doubtful; see the notes after them.", "structure": {"cell": {"a": 4.908, "b": 5.787, "c": 4.976, "beta": 93.54}, "sites": [["Ta", "2e", 0, 0.1591, 0.25], ["Nb", "2f", 0.5, 0.618, 0.25], ["O", "4g", 0.2225, 0.1178, 0.5902], ["O", "4g", 0.2447, 0.3626, 0.0861]], "relaxed_in": "r²SCAN", "starting_structure": "a calculated one from the Alexandria database"}, "values": {"sites": {"Ta": {"Vzz_1e21_V_per_m2": 18.3, "asymmetry": 0.32, "isotope": "181Ta", "quadrupole_coupling_size_MHz": 1399, "highest_NQR_line_MHz": 297}, "Nb": {"Vzz_1e21_V_per_m2": -8.47, "asymmetry": 0.13, "Vzz_axis": "towards a neighbouring O", "isotope": "93Nb", "quadrupole_coupling_size_MHz": 65.6, "highest_NQR_line_MHz": 10.9}, "O1": {"Vzz_1e21_V_per_m2": 3.66, "asymmetry": 0.58, "isotope": "17O", "quadrupole_coupling_size_MHz": 2.27, "highest_NQR_line_MHz": 0.643}, "O2": {"Vzz_1e21_V_per_m2": -1.55, "asymmetry": 0.2, "isotope": "17O", "quadrupole_coupling_size_MHz": 0.958, "highest_NQR_line_MHz": 0.285}}}, "ground_state": {"method": "r²SCAN", "program": "dft", "energy_above_hull_meV_per_atom": 71, "magnetic_order": "none"}, "notes_on_the_results": {"notes": ["By Löwdin's projections, Nb's d orbitals hold 3.50 electrons, and dxy + dx²−y² − (dxz + dyz)/2 − dz² is −0.62, with z along the axis of Vzz. These counts move charge from anions to cations, so they compare only between sites with like neighbours, and to about 0.03 electron. A positive imbalance makes Vzz more positive, but uneven p orbitals, which aren't counted, often outweigh it.", "At Ta, O1 and O2, a coarser mesh of k-points may change the gradient by up to a quarter, or by 0.04 × 10²¹ V/m² where it is small.", "The remaining notes are on the crystal's structure and ground state.", "Another structure of this formula, one from OQMD in space group C2/m, lies 14 meV per atom below the crystal.", "The ground state's bands, in r²SCAN, touch or overlap only slightly, and that functional can close a real gap."]}, "run_times": {"this_property": ["r²SCAN single point with electric field gradients, 2 runs (12 atoms): 11 s (600 k-points) and 17 s (1,274 k-points) on 16 vCPUs (AMD EPYC).", "r²SCAN single point (12 atoms, 600 k-points): 14 s on 16 vCPUs (AMD EPYC).", "Together these used 11 vCPU-minutes."]}}